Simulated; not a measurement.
{"formula": "YMnFeB2", "space_group": "I-4m2", "property": "plasma frequency and Fermi velocity", "method": {"name": "r²SCAN", "program": "The DFT code and BoltzTraP2 26.3.1", "known_error": "In our tests on 28 metals, its plasma frequencies missed the measured ones by 13% in the median and were mostly too high, most of all in the magnets Fe and FeSn, at 1.7 and 2.6 times the measured."}, "notes": ["BoltzTraP2 interpolated the bands from 420 irreducible k-points. The sums over the Fermi surface are at 300 K, without spin–orbit coupling. The plasma frequency is Drude's, unscreened. All electrons are taken to have one mean free path λ, which isn't calculated. Correlations that make electrons heavier are left out.", "These are the figures of the magnetic order that is given, and can change much with that order.", "The remaining notes are on the crystal's structure and ground state.", "r²SCAN puts the magnetic metals Cr, Fe and Co too low in energy beside many of their compounds, so one that has been made can seem unstable, most of all where that element is among its competing phases.", "r²SCAN can give a metal moments that are too large, or that the real one lacks, and can choose the wrong order."], "caution": "The crystal's structure or ground state is in some doubt; see the notes after the results.", "values": {"plasma_frequency_eV": 3.2, "rms_fermi_velocity_1e5_m_per_s": 3.35, "resistivity_times_mean_free_path_1e-16_ohm_m2": 17.1, "lowest_plasma_frequency_eV": 1.81, "highest_plasma_frequency_eV": 3.71, "resistivity_times_mean_free_path_along_best_axis_1e-16_ohm_m2": 13.1, "resistivity_times_mean_free_path_along_worst_axis_1e-16_ohm_m2": 44.0}, "structure": {"cell": {"a": 3.517, "c": 9.968}, "sites": [["Y", "2a", 0, 0, 0], ["Mn", "2c", 0, 0.5, 0.25], ["Fe", "2d", 0, 0.5, 0.75], ["B", "4e", 0, 0, 0.3631]], "relaxed_in": "r²SCAN", "starting_structure": "a calculated one from the Alexandria database"}, "ground_state": {"method": "r²SCAN", "program": "dft", "energy_above_hull_meV_per_atom": 58, "magnetic_order": "antiferromagnetic", "kind_of_order_is_decided_in_this_method": false}, "notes_on_the_results": {"notes": ["The plasma frequency is 3.71 eV in the ab plane and 1.81 along c, with a root mean square of 3.20. On their own k-mesh, these sums have 0.43 states per eV and atom at the Fermi level.", "The resistivity times λ is 13.1 × 10⁻¹⁶ Ω m² in the ab plane and 44.0 along c, with a harmonic mean of 17.1.", "The remaining notes are on the crystal's structure and ground state.", "The magnetic order is undecided, since the lowest states are too close to rank with confidence."]}, "run_times": {"this_property": ["r²SCAN single point with band energies, 5 runs (10 atoms, 784 k-points, spin-polarised): from 17 s (bands at 72 k-points) to 40 s (bands at 320 k-points) on 16 vCPUs (AMD EPYC), summing to 2.4 min.", "BoltzTraP2, band interpolation and Boltzmann transport, 3 runs (10 atoms, 14 bands): from 7 s (72 irreducible k-points) to 13 s (420 irreducible k-points) on 4 vCPUs (Intel Xeon), summing to 28 s.", "Together these used 40 vCPU-minutes."]}}